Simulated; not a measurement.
{"formula": "BiInTeS2", "space_group": "P2_1/m", "property": "one free layer's structure and bands, and the energy to peel it off the crystal", "method": {"name": "r²SCAN+rVV10, with HSE06 for the gap that is marked so", "program": "dft", "known_error": "In our tests its exfoliation energies lay within the wide scatter of measurements for three crystals and 35% under the one measurement for a fourth, the gaps of 11 monolayers were on average a fifth narrower than tunnelling spectra give on a substrate (which itself narrows them), and the ionisation energies of three dichalcogenides were within 0.15 eV of the usual values on a substrate, so that with the narrow gaps their affinities came out 0.4 to 0.6 eV too large, while wide-gap BN's ionisation energy was 1.5 eV too small. Those tests were all without HSE06."}, "notes": ["Energies are for each Å² that the layer has in the crystal.", "X lies along the layer's a, and Y along its b.", "The layer's other figures leave out spin–orbit coupling.", "The shortest contact between the crystal's layers is Te–S.", "The layer was relaxed with about 14 Å of vacuum between its images, keeping its symmetry, and wasn't tested for distortions or unstable vibrations. Its cell is converged to about 0.3% by its stress, with any steps made between relaxations in fixed cells.", "The space group and the ground state are the bulk crystal's, as are the sizes of the errors in the later notes, though their warnings about the method hold for the layer too.", "The remaining notes are on the crystal's structure and ground state.", "With spin–orbit coupling a gap in r²SCAN+rVV10 is usually too narrow, so it needn't be nearer the real one than the gap without."], "caution": "Some of these results are doubtful; see the notes after them.", "values": {"exfoliation_energy_meV_per_Å2": 44.2, "exfoliation_energy_meV_per_atom": 187, "exfoliation_energy_without_relaxing_the_layer_meV_per_Å2": 58.4, "layer_band_gap_eV": 1.26, "layer_gap_is_direct": null, "layer_least_direct_gap_eV": 1.29, "layer_least_direct_gap_at": "Y", "layer_band_gap_hse06_eV": 1.79, "layer_band_gap_with_spin_orbit_eV": 1.19, "layer_ionisation_energy_eV": 5.47, "layer_electron_affinity_eV": 4.21, "layer_magnetic_order": "none", "layer_thickness_between_outermost_nuclei_Å": 6.42, "layer_strain_when_freed_percent": {"least": 2.1, "greatest": 3.4}, "layer_spacing_in_the_crystal_Å": 6.7, "shortest_contact_between_layers_Å": 3.29}, "structure": {"free_layer": {"layer_group_in_its_standard_setting": "p2_1/m11", "cell": {"a": 5.504, "b": 8.115, "gamma": 90.0}, "columns": ["element", "x", "y", "height_Å"], "atoms": [["Bi", 0.75, 0.4263, -1.458], ["Bi", 0.25, 0.5737, 1.458], ["In", 0.75, 0.8692, -0.803], ["In", 0.25, 0.1307, 0.803], ["Te", 0.75, 0.7108, -3.21], ["Te", 0.25, 0.2892, 3.21], ["S", 0.25, 0.3989, -0.71], ["S", 0.25, 0.8754, -0.46], ["S", 0.75, 0.1246, 0.46], ["S", 0.75, 0.6011, 0.71]], "relaxed_in": "r²SCAN+rVV10"}, "bulk_crystal": {"cell": {"a": 6.748, "b": 5.321, "c": 7.947, "beta": 96.66}, "sites": [["Bi", "2e", 0.2416, 0.25, 0.4084], ["In", "2e", 0.1172, 0.25, 0.8619], ["Te", "2e", 0.4946, 0.25, 0.7628], ["S", "2e", 0.9015, 0.25, 0.5711], ["S", "2e", 0.9453, 0.25, 0.1215]], "relaxed_in": "r²SCAN+rVV10", "starting_structure": "a calculated one from the Alexandria database"}}, "ground_state": {"method": "r²SCAN+rVV10", "program": "dft", "energy_above_hull_meV_per_atom": 110, "magnetic_order": "none"}, "notes_on_the_results": {"notes": ["The layer's gap comes out indirect, with its valence top at Γ and its conduction bottom at Y, but by under 0.1 eV, too little for the method to settle.", "In HSE06, by the DFT code, at the same positions and without spin–orbit coupling, the layer's gap is 1.79 eV, direct or nearly so. The crystal's gap in HSE06 is 1.61 eV.", "In the DFT code's r²SCAN+rVV10, the layer's gap is 1.19 eV with spin–orbit coupling and 1.26 eV without.", "The remaining notes are on the crystal's structure and ground state.", "Spin–orbit coupling narrows the gap in r²SCAN+rVV10 little, if at all. In our tests on such compounds of Pb, Bi or Po, that gap was typically 20 to 30% narrower than HSE06's, which may itself be too wide."]}, "run_times": {"this_property": ["r²SCAN+rVV10 single point, 11 runs (10 atoms): from 9 s (60 k-points) to 16 s (15 k-points, cell with vacuum) on 4 vCPUs (AMD EPYC), summing to 2.1 min.", "r²SCAN+rVV10 relaxation in a fixed cell, 5 runs (10 atoms, 15 k-points, cell with vacuum): from 11 s (6 steps) to 17 s (9 steps) on 16 vCPUs (AMD EPYC), summing to 64 s.", "r²SCAN+rVV10 single point with band energies, 6 runs (10 atoms, 12 k-points, cell with vacuum): from 12 s (bands at 24 k-points) to 24 s (bands at 61 k-points) on 16 vCPUs (AMD EPYC), summing to 1.8 min.", "HSE06 single point with band energies (10 atoms, 8 k-points, bands at 3 k-points, cell with vacuum): 20 s on 32 vCPUs (AMD EPYC).", "HSE06 single point with band energies (10 atoms, 75 k-points, bands at 8 k-points): 27 s on 16 vCPUs (AMD EPYC).", "r²SCAN+rVV10+SOC single point with band energies (10 atoms, 8 k-points, bands at 13 k-points, cell with vacuum): 20 s on 16 vCPUs (AMD EPYC).", "Together these used 78 vCPU-minutes."]}}